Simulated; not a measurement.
{"material": "amorphous In₅₅Si₂₆W₁₉ oxide", "family": "amorphous oxide semiconductors", "design": {"base": "In", "second": "Si", "second_percent": 26, "third": "W", "third_percent": 19, "fourth": null, "fourth_percent": 0}, "nominal_atomic_percent": {"In": 18.87, "O": 65.69, "Si": 8.92, "W": 6.52}, "method": "One cell of this glass, which learned potentials quenched from the melt and DFT then relaxed. One cell's values scatter about the glass's. Springs kept the hot anions from pairing. So fast a quench leaves more disorder than a real glass has, and the composition may really crystallise or unmix. VASP then calculated the cells in r²SCAN+rVV10 at one k-point, without spin. A cell counts as relaxed if no force is over 0.15 eV/Å. A learned potential proposes how the ions follow a strain or a field, and directions in which it slides are pinned. That can leave one cell's modulus a fifth too high. The moduli are Voigt's averages, an upper bound. Neighbours are counted within 1.32 times the cation's usual distance to its three nearest anions, and their means are over the cations. The mean bond length averages each kind of bond's median. The formation energy is from the elements' crystals and molecules, whose runs had their own cutoff and k-meshes, with no correction. The electrons' responses are plain r²SCAN's. The spectrum is of independent electrons on a finer mesh, with the empty bands raised by HSE06's shift. Tauc's line is fitted where α is 30,000 to 200,000 per cm, and no gap is given where it ends well below the cells' lowest transitions. The index is at 633 nm, from ε∞ in a finite field, with that spectrum's dispersion.", "check_against_measurements": {"summary": "Against measurements on dense films and bulk glasses of oxides and oxynitrides, this method's mean error, and its root-mean-square error in a change, were: density 1% low and 5% (45 cases); Young's modulus 18% low and 21% (29 cases); index 1% high and 3% (34 cases); dielectric constant κ 3% low and 37% (76 cases); Tauc gap 13% low and 23% (31 cases, and 1 with no value). Over amorphous materials of all sorts, they were 1% high and 2% for 50 bond lengths, and 1% high and 13% for 53 coordination numbers. No formation energy or thermal conductivity was compared.", "properties": {"density": {"bar": "met", "least_change_taken_as_resolved": "12%"}, "Young's modulus": {"bar": "missed, with an error in a change of 21% (23% among films), against a bar of 11% and 64% for predicting no change", "least_change_taken_as_resolved": "26%"}, "refractive index": {"bar": "missed, with an error in a change of 4.1% among films, against a bar of 3.5% and 19% for predicting no change", "least_change_taken_as_resolved": "7%"}, "dielectric constant κ": {"bar": "missed, with an error in a change of 37% (45% among films), against a bar of 15% and 90% for predicting no change", "least_change_taken_as_resolved": "57%"}, "mean bond length": {"bar": "missed, with an error in a change of 2.7% among films, against a bar of 2% and 22% for predicting no change", "least_change_taken_as_resolved": "4%"}, "mean coordination number": {"bar": "missed, with an error in a change of 13% (15% among films), against a bar of 10% and 69% for predicting no change", "least_change_taken_as_resolved": "17%"}}}, "atoms_in_the_cell": {"In": 18, "O": 66, "Si": 9, "W": 7}, "density_g_per_cm3": 5.56, "youngs_modulus_gpa": 73.135, "mean_coordination": 5.088, "mean_bond_length_angstrom": 1.982, "formation_energy_ev_per_atom": -2.211, "static_dielectric_constant": 11.672, "refractive_index": 1.862, "tauc_gap_ev": 3.941, "bulk_modulus_gpa": 62.506, "shear_modulus_gpa": 28.021, "electronic_dielectric_constant": 3.345, "hse06_gap_between_levels_at_gamma_ev": 3.688, "failures": [], "structure_from_the_learned_potential": {"cubic_cell_side_angstrom": 11.238, "positions_angstrom": {"In": [[9.792, 8.954, 10.39], [1.07, 1.028, 5.468], [5.549, 4.569, 2.6], [8.274, 0.747, 1.04], [6.754, 10.059, 9.956], [3.748, 3.929, 10.472], [10.139, 9.395, 6.74], [4.47, 1.863, 4.953], [5.252, 7.249, 0.343], [8.32, 4.75, 8.275], [0.515, 6.508, 7.929], [2.694, 0.779, 9.789], [3.045, 7.349, 2.866], [1.844, 8.694, 5.664], [5.292, 2.23, 8.19], [4.066, 8.027, 8.361], [9.564, 6.13, 5.591], [1.516, 9.492, 0.918]], "O": [[7.95, 4.629, 6.107], [6.308, 8.895, 7.153], [7.111, 3.841, 3.64], [9.437, 7.054, 3.628], [2.916, 6.915, 5.104], [2.067, 8.061, 7.722], [6.177, 0.067, 8.319], [8.062, 4.769, 10.572], [9.571, 6.934, 10.667], [10.093, 5.446, 7.482], [5.834, 10.861, 0.404], [1.104, 5.986, 9.884], [5.948, 2.902, 6.005], [6.54, 3.587, 9.081], [5.026, 5.317, 4.718], [2.15, 10.516, 8.551], [2.367, 5.191, 3.267], [10.04, 4.413, 4.247], [0.484, 9.881, 10.455], [8.264, 9.013, 8.786], [4.66, 6.307, 2.126], [10.51, 8.834, 1.482], [9.961, 9.794, 4.13], [8.639, 10.776, 6.053], [7.211, 6.921, 0.742], [3.631, 6.077, 10.599], [9.959, 1.258, 11.045], [2.403, 8.316, 10.053], [7.288, 2.214, 0.069], [1.517, 2.443, 3.771], [10.527, 1.102, 4.407], [0.371, 3.945, 1.946], [0.66, 10.34, 6.049], [9.517, 2.976, 8.792], [5.871, 11.145, 5.17], [2.948, 0.467, 4.661], [4.099, 3.047, 3.163], [1.032, 2.013, 9.729], [0.983, 7.95, 3.527], [9.124, 5.305, 1.549], [11.213, 7.574, 5.989], [7.22, 6.542, 8.295], [4.283, 0.934, 6.956], [4.255, 11.154, 2.521], [3.257, 9.157, 4.06], [3.331, 3.582, 5.85], [2.643, 3.328, 0.88], [1.869, 5.132, 6.894], [1.218, 2.393, 6.974], [3.098, 10.803, 0.183], [11.073, 8.603, 8.558], [8.61, 7.893, 6.436], [1.595, 10.582, 2.633], [3.312, 3.538, 8.407], [5.38, 8.446, 9.833], [9.235, 2.431, 2.255], [8.043, 0.11, 3.032], [3.926, 9.538, 6.734], [4.204, 8.829, 1.348], [4.359, 1.927, 10.067], [5.631, 4.255, 0.345], [4.48, 6.208, 7.314], [10.288, 0.225, 8.387], [8.403, 10.245, 11.181], [8.179, 2.085, 5.149], [1.838, 7.309, 1.034]], "Si": [[7.276, 3.475, 5.212], [2.27, 3.562, 7.164], [4.45, 10.435, 1.052], [1.329, 9.23, 9.062], [8.478, 6.117, 0.226], [2.149, 6.814, 10.736], [6.878, 3.6, 10.714], [7.599, 7.966, 7.706], [3.002, 10.635, 3.425]], "W": [[10.519, 8.399, 3.208], [3.727, 5.531, 5.866], [9.938, 4.009, 2.531], [10.516, 1.634, 9.416], [5.405, 10.545, 6.756], [2.304, 3.547, 2.647], [8.883, 0.507, 4.575]]}}, "structure_relaxed_by_dft": {"cubic_cell_side_angstrom": 11.167, "positions_angstrom": {"In": [[9.794, 8.921, 10.366], [1.018, 0.995, 5.391], [5.548, 4.533, 2.536], [8.133, 0.716, 1.03], [6.735, 10.004, 9.891], [3.722, 3.958, 10.34], [10.051, 9.376, 6.836], [4.459, 1.833, 4.831], [5.213, 7.278, 0.37], [8.241, 4.727, 8.213], [0.539, 6.446, 7.931], [2.673, 0.837, 9.67], [3.045, 7.291, 2.926], [1.864, 8.656, 5.713], [5.269, 2.23, 8.107], [4.231, 7.839, 8.202], [9.533, 6.103, 5.579], [1.614, 9.427, 0.858]], "O": [[7.847, 4.636, 6.07], [6.18, 8.768, 7.165], [7.08, 3.749, 3.602], [9.424, 7.016, 3.598], [3.001, 6.947, 5.163], [2.159, 7.964, 7.793], [6.186, 0.069, 8.245], [8.04, 4.748, 10.486], [9.567, 6.887, 10.588], [10.03, 5.402, 7.476], [5.859, 10.876, 0.432], [1.174, 5.845, 9.847], [5.874, 2.867, 5.986], [6.468, 3.616, 9.008], [4.997, 5.179, 4.644], [2.215, 10.443, 8.473], [2.429, 5.127, 3.513], [9.935, 4.363, 4.28], [0.514, 9.969, 10.371], [8.267, 8.991, 8.691], [4.657, 6.297, 2.127], [10.556, 8.706, 1.413], [9.828, 9.8, 3.993], [8.51, 10.644, 6.012], [7.177, 6.937, 0.685], [3.69, 6.097, 10.45], [9.793, 1.15, 10.877], [2.303, 8.289, 10.158], [7.236, 2.226, 0.059], [1.503, 2.331, 3.6], [10.413, 1.117, 4.361], [0.396, 4.113, 2.003], [0.623, 10.254, 6.009], [9.378, 2.871, 8.65], [5.82, 11.118, 5.123], [2.91, 0.455, 4.663], [4.088, 3.006, 3.06], [0.957, 1.995, 9.629], [0.993, 7.919, 3.596], [8.994, 5.292, 1.566], [0.002, 7.526, 6.039], [7.143, 6.524, 8.305], [4.198, 0.883, 6.951], [4.237, 0.004, 2.536], [3.27, 9.115, 4.029], [3.246, 3.445, 5.762], [2.613, 3.514, 0.858], [1.821, 5.069, 6.779], [1.064, 2.365, 6.895], [3.113, 10.875, 0.184], [11.066, 8.513, 8.573], [8.54, 7.836, 6.382], [1.58, 10.511, 2.595], [3.193, 3.434, 8.329], [5.294, 8.476, 9.805], [9.272, 2.42, 2.175], [7.855, 0.183, 3.03], [3.896, 9.434, 6.619], [4.15, 8.869, 1.332], [4.365, 1.958, 10.002], [5.597, 4.274, 0.338], [4.466, 5.957, 7.253], [10.199, 0.115, 8.227], [8.33, 10.08, 0.031], [8.114, 2.052, 5.201], [1.892, 7.125, 1.117]], "Si": [[7.22, 3.44, 5.196], [2.175, 3.486, 7.068], [4.448, 10.477, 1.054], [1.388, 9.179, 9.037], [8.439, 6.102, 0.203], [2.167, 6.725, 10.719], [6.831, 3.611, 10.635], [7.542, 7.924, 7.66], [2.979, 10.579, 3.401]], "W": [[10.486, 8.376, 3.167], [3.667, 5.408, 5.761], [9.866, 4.026, 2.54], [10.398, 1.543, 9.27], [5.319, 10.512, 6.708], [2.291, 3.571, 2.638], [8.779, 0.472, 4.552]]}}, "run_times": ["melt and quench on the learned potential PET-MAD-S 1.6 (with VASP's single points, to correct its pressure), 6 runs (96 to 101 atoms): 3,456 to 5,032 s each on 16 vCPUs (AMD EPYC).", "r²SCAN+rVV10 relaxation in VASP, 6 runs (96 to 101 atoms): 501 to 4,022 s each on 16 vCPUs (AMD EPYC, Intel Xeon).", "r²SCAN response to a field in VASP, 4 runs (96 to 101 atoms): 1,204 to 3,341 s each on 16 vCPUs (AMD EPYC, Intel Xeon).", "r²SCAN+rVV10 force constants in VASP, 4 runs (96 to 101 atoms): 832 to 1,239 s each on 16 vCPUs (AMD EPYC).", "r²SCAN+rVV10 elastic constants in VASP, 6 runs (96 to 101 atoms): 1,565 to 1,987 s each on 16 vCPUs (AMD EPYC).", "HSE06 levels in VASP, 4 runs (96 to 101 atoms): 316 to 395 s each on 16 vCPUs (AMD EPYC).", "r²SCAN optical spectrum in VASP, 4 runs (96 to 101 atoms): 1,097 to 2,611 s each on 16 vCPUs (AMD EPYC, Intel Xeon).", "r²SCAN response to a field in VASP (again, by damped steps, as the Born charges had missed their sum rule) (97 atoms): 6,365 s on 16 vCPUs (AMD EPYC)."]}